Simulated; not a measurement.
{"formula": "AlGeP", "space_group": "P3m1", "property": "lattice thermal conductivity", "of": {"temperature_K": 300}, "method": {"name": "the phonons' Boltzmann equation with three-phonon, four-phonon and isotope scattering, and wave-like tunnelling between branches, on forces from r²SCAN", "program": "The DFT code, phono3py 4.13 and FourPhonon 1.3, with our own scripts for the force constants", "known_error": "In our test of r²SCAN near 300 K on 44 crystals that are bonded in three dimensions, it lay typically 13% above single crystals' measured values and 50% above polycrystals', and one in ten was off by a factor of 2."}, "notes": ["The crystal is taken as perfectly ordered, and any mixing of its elements on one kind of site, as in a solid solution, would usually lower the conductivity, and greatly if their masses differ widely.", "The conductivity is a mean over directions, for the perfect lattice as it is at 0 K, whether or not that survives to this temperature.", "The force constants were fitted to the forces in 186 randomly displaced supercells, with Born charges found by perturbation theory with r²SCAN.", "The strongest bonds set the cubic forces' share, which says little of a loosely held atom.", "The carriers' medians are weighted by the heat that each mode carries, and that of the free path needn't be the product of the other two. These medians follow whichever modes still carry the heat, so more scattering can raise them.", "Branches are counted from the lowest at each wavevector.", "The phonons' mesh has 2,023 wavevectors, and a listed mode's share of the heat is that of all its equivalent wavevectors together. The modes nearest Γ also stand for the longer waves that the mesh misses, so their shares, and those of the lowest frequencies, depend on the mesh.", "The grains' walls are taken to scatter every phonon. The values by axis within one grain have the bulk crystal's tunnelling.", "An element's sites are numbered in the order in which the structure lists them.", "Wavevectors q are in the reciprocal axes of the conventional cell."], "structure": {"cell": {"a": 3.92, "c": 9.641}, "sites": [["Al", "1a", 0, 0, 0], ["Al", "1b", "1/3", "2/3", 0.3268], ["Ge", "1a", 0, 0, 0.7411], ["Ge", "1c", "2/3", "1/3", 0.6521], ["P", "1b", "1/3", "2/3", 0.0816], ["P", "1c", "2/3", "1/3", 0.4067]], "relaxed_in": "r²SCAN", "starting_structure": "a calculated one from the Alexandria database"}, "values": {"conductivity_W_per_m_K": 47, "conductivity_by_axis_W_per_m_K": {"a": 55, "b": 55, "c": 31}, "isotopically_pure_conductivity_W_per_m_K": 51, "conductivity_in_100_nm_grains_W_per_m_K": 18, "conductivity_by_axis_within_one_100_nm_grain_W_per_m_K": {"a": 24, "b": 24, "c": 7.7}, "frequency_below_which_heat_is_carried_in_100_nm_grains_cm-1": {"50%": 125, "90%": 228}, "percent_of_heat_by_the_lowest_three_branches_in_100_nm_grains": 39, "lattice_thermal_diffusivity_mm2_per_s": 28, "isochoric_heat_capacity_MJ_per_m3_K": 1.66, "heat_carriers": {"median_free_path_nm": 170, "median_speed_km_per_s": 3.3, "median_lifetime_ps": 48, "percent_of_heat_capacity_that_carries_half_the_heat": 2.0}, "frequency_below_which_heat_is_carried_cm-1": {"50%": 73, "90%": 175}, "percent_of_heat_by_frequency_cm-1": {"0 to 25": 10, "25 to 50": 24, "50 to 75": 17, "75 to 100": 13, "100 to 125": 9, "125 to 150": 10, "150 to 175": 8, "175 to 200": 4, "200 to 225": 2, "over 225": 4}, "percent_of_heat_by_branch": {"1": 27, "2": 21, "3": 16, "4": 10, "5": 7, "6": 6, "7 to 18": 13}, "modes_that_carry_the_most_heat": [{"branch": 1, "at": "q = (1/17, 0, 0)", "equivalent_wavevectors": 6, "frequency_cm-1": 20, "speed_km_per_s": 3.6, "lifetime_ps": 650, "percent_of_heat": 3.4}, {"branch": 3, "at": "q = (1/17, 0, 0)", "equivalent_wavevectors": 6, "frequency_cm-1": 39, "speed_km_per_s": 6.5, "lifetime_ps": 190, "percent_of_heat": 3.2}, {"branch": 2, "at": "q = (1/17, 0, 0)", "equivalent_wavevectors": 6, "frequency_cm-1": 23, "speed_km_per_s": 3.9, "lifetime_ps": 350, "percent_of_heat": 2.1}, {"branch": 3, "at": "q = (0, 0, 1/7)", "equivalent_wavevectors": 2, "frequency_cm-1": 35, "speed_km_per_s": 7.0, "lifetime_ps": 350, "percent_of_heat": 2.1}, {"branch": 3, "at": "q = (1/17, 0, 1/7)", "equivalent_wavevectors": 6, "frequency_cm-1": 46, "speed_km_per_s": 5.7, "lifetime_ps": 190, "percent_of_heat": 2.0}, {"branch": 1, "at": "q = (0, 1/17, 1/7)", "equivalent_wavevectors": 6, "frequency_cm-1": 24, "speed_km_per_s": 3.1, "lifetime_ps": 580, "percent_of_heat": 1.8}, {"branch": 1, "at": "q = (1/17, 1/17, 1/7)", "equivalent_wavevectors": 12, "frequency_cm-1": 40, "speed_km_per_s": 3.8, "lifetime_ps": 230, "percent_of_heat": 1.8}, {"branch": 2, "at": "q = (0, 1/17, 1/7)", "equivalent_wavevectors": 6, "frequency_cm-1": 31, "speed_km_per_s": 4.4, "lifetime_ps": 280, "percent_of_heat": 1.8}], "heat_capacity_weighted_anharmonic_linewidth_percent_of_frequency": 0.34, "cubic_forces_at_classical_thermal_displacements_percent_of_harmonic": 15, "four_phonon_percent_of_heat_carrying_phonons_scattering": 7, "tunnelling_percent_of_conductivity": 0}, "ground_state": {"method": "r²SCAN", "program": "dft", "energy_above_hull_meV_per_atom": 63, "magnetic_order": "none"}, "notes_on_the_results": {"notes": ["The conductivity would be 8% higher without four-phonon scattering, and 3% lower in the relaxation-time approximation.", "Our own correction for the longest sound waves, which phono3py's mesh samples poorly, gives 10% of the conductivity.", "By the fitted force constants, the lowest optical mode at Γ is 75 cm⁻¹, moving the atoms mostly perpendicular to c, with 44% of its kinetic energy on Ge (22% on Ge1 and 22% on Ge2), 29% on P (16% on P1 and 13% on P2) and 27% on Al (14% on Al2 and 13% on Al1); and the lowest mode of the waves that double the cell, at A, is 45 cm⁻¹, moving the atoms mostly perpendicular to c, with 92% of its kinetic energy on Ge (46% on Ge2 and 46% on Ge1).", "A separate calculation of its harmonic spectrum, by frozen waves, found no imaginary mode at its own wavevectors.", "The remaining notes are on the crystal's structure and ground state.", "At its size, the gap in r²SCAN is typically 20 to 40% too narrow, by our tests, and can be under half the real one."]}, "run_times": {"this_property": ["Drawing of randomly displaced supercells: 2 s on 4 vCPUs (AMD EPYC).", "r²SCAN single point, 182 runs: from 9 s (18 atoms, 18 k-points) to 22 s (24 atoms, 18 k-points) on 4 vCPUs (AMD EPYC), summing to 46 min.", "r²SCAN single point, 8 runs: from 8 s (18 atoms, 48 k-points) to 15 s (30 atoms, 36 k-points) on 16 vCPUs (AMD EPYC), summing to 85 s.", "r²SCAN DFPT permittivity and Born charges with their ground state (6 atoms, 243 k-points, 1,125-point k-mesh for the density and further k-points of its own for the field's response): 33 s on 16 vCPUs (AMD EPYC).", "phono3py and FourPhonon, phonon Boltzmann transport with three-phonon scattering and randomly sampled four-phonon processes, after a fit of force constants to given forces (6 atoms, 2,023 three-phonon q-points): 2.6 min on 16 vCPUs (AMD EPYC).", "Together these used 4.3 vCPU-hours."]}}